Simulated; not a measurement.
{"formula": "TiIr2Pd", "space_group": "P4/mmm", "property": "Mössbauer parameters", "of": {"nucleus": "193Ir"}, "method": {"name": "r²SCAN", "program": "dft", "known_error": "These runs use's own PAW data, which differ from the ground state's."}, "notes": ["Spin–orbit coupling is left out, which can move the gradients at and beside Ir. In our tests it moved some heavy elements' by next to nothing, and Bi's in Bi₂Se₃ by over half."], "structure": {"cell": {"a": 3.892, "c": 3.792}, "sites": [["Ti", "1a", 0, 0, 0], ["Ir", "2e", 0, 0.5, 0.5], ["Pd", "1c", 0.5, 0.5, 0]], "relaxed_in": "r²SCAN", "starting_structure": "a calculated one from the Alexandria database"}, "values": {"sites": {"Ir": {"isomer_shift_mm_per_s": 0.69, "quadrupole_splitting_mm_per_s": 1.35, "Vzz_1e21_V_per_m2": 8.5, "asymmetry": 0.44, "Vzz_axis": "along c"}}}, "ground_state": {"method": "r²SCAN", "program": "dft", "energy_above_hull_meV_per_atom": 81, "magnetic_order": "none"}, "notes_on_the_results": {"notes": ["The parameters are for atoms at rest. Velocities are for the γ ray of 73 keV. The splitting has the sign of eQVzz, for the ground level's tabulated quadrupole moment Q of +751 mb (Stone, IAEA, INDC(NDS)-0833, 2021).", "By Löwdin's projections in the DFT code, Ir's d orbitals hold 7.96 electrons, and dxy + dx²−y² − (dxz + dyz)/2 − dz² is −0.08, with z along the axis of Vzz. These counts move charge from anions to cations, so they compare only between sites with like neighbours, and to about 0.03 electron. A positive imbalance makes Vzz more positive, but uneven p orbitals, which aren't counted, often outweigh it.", "The isomer shift is against Ir metal, from the density at the nucleus by a straight line that is fitted to the measured shifts of 7 sites. So few sites make the known error itself unsure, and five of them are complex ions, which we calculated in salts of our own choice."]}, "run_times": {"this_property": ["r²SCAN single point with electric field gradients (4 atoms, 16,800 k-points): 3.1 min on 4 vCPUs (Intel Xeon).", "r²SCAN single point with electric field gradients on a coarser k-mesh as a check (4 atoms, 6,750 k-points): 65 s on 4 vCPUs (Intel Xeon).", "r²SCAN single point (4 atoms, 3,456 k-points): 32 s on 4 vCPUs (Intel Xeon).", "Together these used 19 vCPU-minutes."]}}